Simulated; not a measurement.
{"formula": "RbKTiO3", "space_group": "P2_1/m", "property": "effective masses", "method": {"name": "r²SCAN without spin–orbit coupling or phonons, as the bare bands' conductivity masses, averaged over each edge's carriers at 300 K", "program": "The DFT code and BoltzTraP2 26.3.1", "known_error": "We have no test on bands as narrow as its holes', whose masses depend strongly on the functional, and whose real carriers often hop as small polarons, while in our tests the electrons' masses of 12 semiconductors were 8% off HSE06's."}, "notes": ["A carrier's mass is the harmonic mean over directions.", "The distance to the next band is the least at one k-point, among the states within 0.1 eV of the edge.", "Coordinates of k are in the reciprocal axes of the conventional cell.", "The remaining notes are on the crystal's structure and ground state.", "In a wide-gap oxide of Ti, V, Nb, Ta, Mo or W, the gap in r²SCAN is typically 0 to 15% below the measured edge of absorption, by our tests."], "structure": {"cell": {"a": 6.155, "b": 5.481, "c": 6.333, "beta": 110.9}, "sites": [["Rb", "2e", 0.1939, 0.25, 0.0108], ["K", "2e", 0.5208, 0.25, 0.6849], ["Ti", "2e", 0.9224, 0.25, 0.4123], ["O", "2e", 0.6979, 0.25, 0.145], ["O", "4f", 0.1458, 0.0006, 0.4015]], "relaxed_in": "r²SCAN", "starting_structure": "a calculated one from the Alexandria database"}, "values": {"electron_mass_mₑ": 2.5, "electron_masses_by_direction_mₑ": {"along b": 1.2, "at 7° from a": 3.6, "at 7° from the normal to the ab plane": 14}, "electron_density_of_states_mass_mₑ": 3.1, "effective_density_of_conduction_states_at_300_K_per_cm3": 1.4e+20, "conduction_bottom_at": "zone-boundary point k = (0.5, 0, −0.5)", "distance_to_the_next_conduction_band_eV": 0.59, "hole_mass_mₑ": 3.1, "hole_masses_by_direction_mₑ": {"along b": 1.2, "at 10° from [101]": 8.9, "at 9° from [10−1]": 26}, "hole_density_of_states_mass_mₑ": 7.4, "effective_density_of_valence_states_at_300_K_per_cm3": 5.1e+20, "valence_top_at": "near k = (0.35, 0, −0.36)", "distance_to_the_next_valence_band_eV": 0.0}, "ground_state": {"method": "r²SCAN", "program": "dft", "energy_above_hull_meV_per_atom": 0, "magnetic_order": "none"}, "notes_on_the_results": {"notes": ["The valence band comes within 0.02 eV of its top at the zone-boundary point k = (0.5, 0, −0.5) too."]}, "run_times": {"this_property": ["r²SCAN single point with band energies, 5 runs (12 atoms, 60 k-points): from 4 s (bands at 86 k-points) to 7 s (bands at 259 k-points) on 16 vCPUs (AMD EPYC), summing to 28 s.", "r²SCAN single point with band energies (12 atoms, 60 k-points, bands at 1 k-point): 8 s on 4 vCPUs (Intel Xeon).", "BoltzTraP2, band interpolation and Boltzmann transport (12 atoms, 6 bands, 602 irreducible k-points): 8 s on 4 vCPUs (Intel Xeon).", "Together these used 8.5 vCPU-minutes."]}}